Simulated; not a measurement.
{"formula": "LaMoO4", "space_group": "I4_1/a", "property": "electric field gradients and quadrupole couplings", "method": {"name": "r²SCAN+U (U = 2.7 eV on Mo)", "program": "dft", "known_error": "In our tests on 74 crystals, none a known magnet or with a U, 83 quadrupole couplings lay typically 10% from the measured ones, but small ones can be far off, and in four salts with nearly degenerate d orbitals Fe's Mössbauer splittings were mostly 1.6 to 3 times too large."}, "notes": ["The gradients are for atoms at rest. Vzz is the tensor's principal value of largest size. A coupling is the size of eQVzz/h, for the isotope's tabulated quadrupole moment Q (Stone, IAEA, INDC(NDS)-0833, 2021).", "The gradients are those of the magnetic state, whose order, uneven filling of the orbitals or slight distortion can give a site a gradient or an asymmetry that the structure's symmetry forbids. Where it makes a site's atoms differ, the largest is given. An NQR line leaves out the hyperfine field of that order, which would split it.", "The remaining notes are on the crystal's structure and ground state.", "The gap in r²SCAN+U may be too narrow, but a U on Mo or W can also open a gap in a crystal that is really a metal.", "r²SCAN+U can choose the wrong magnetic order, or give one to a crystal that really has none.", "A U can give moments to a compound with one d electron that really has none, as it does the metal SrVO₃, and VO₂, whose ions really pair."], "caution": "Some of these results are doubtful; see the notes after them.", "values": {"sites": {"La": {"Vzz_1e21_V_per_m2": -1.65, "asymmetry": 0.0, "Vzz_axis": "along c", "isotope": "139La", "quadrupole_coupling_size_MHz": 8.21, "highest_NQR_line_MHz": 1.76}, "Mo": {"Vzz_1e21_V_per_m2": -3.91, "asymmetry": 0.0, "isotope": "95Mo", "quadrupole_coupling_size_MHz": 2.08, "highest_NQR_line_MHz": 0.624}, "O": {"Vzz_1e21_V_per_m2": 3.97, "asymmetry": 0.99, "isotope": "17O", "quadrupole_coupling_size_MHz": 2.46, "highest_NQR_line_MHz": 0.652}}}, "structure": {"origin_choice": 2, "cell": {"a": 5.411, "c": 11.665}, "sites": [["La", "4a", 0, 0.25, 0.125], ["Mo", "4b", 0, 0.25, 0.625], ["O", "16f", 0.1552, 0.0019, 0.2963]], "relaxed_in": "r²SCAN+U (U = 2.7 eV on Mo)", "starting_structure": "a calculated one from the Alexandria database"}, "ground_state": {"method": "r²SCAN+U", "program": "dft", "energy_above_hull_meV_per_atom": 24, "magnetic_order": "ferromagnetic", "kind_of_order_is_decided_in_this_method": false}, "notes_on_the_results": {"notes": ["Where the asymmetry is near 1, Vzz's sign and axis say little.", "The remaining notes are on the crystal's structure and ground state.", "Another structure of this formula, one from Alexandria in space group C2/c, lies 14 meV per atom below the crystal.", "The magnetic order is undecided, since the lowest states are too close to rank with confidence.", "The gap depends on the order: in r²SCAN+U and on the same k-points, another state, with opposed spins and no net moment, has a gap that is 0.09 eV wider.", "The electrons with a U may settle in several states, and this is the lowest that a search found in this cell."]}, "run_times": {"this_property": ["r²SCAN+U single point with electric field gradients (12 atoms, 256 k-points, spin-polarised): 10 s on 16 vCPUs (AMD EPYC)."]}}